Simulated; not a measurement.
{"property": "capture of carriers at a defect's level", "host": "wurtzite AlN", "formula": "AlN", "space_group": "P6_3mc", "defect": "Hf on a site of Al next to an interstitial H", "symbol": "Hf_Al–H_i", "level": "(+2/+1)", "method": "Every value is calculated by DFT, and not measured, in our plane-wave PAW DFT code. Each is under its method's name: the screened hybrid HSE06; DD-r²SCAN, which is r²SCAN with a share of 1/ε∞ = 0.236 of unscreened exact exchange; the middle-range hybrid HISS; or plain r²SCAN, whose gap is too narrow. The cell has 160 sites, on r²SCAN's lattice, with one mean-value k-point and smooth cutoffs centred on 480 eV (HSE06 and HISS) and 510 eV (DD-r²SCAN and r²SCAN). Each charge's start came from a search of many sites, shapes and spins in r²SCAN and HSE06, on an earlier build. HSE06 relaxed those starts. To find two states that a downhill path joins, one charge's structure is then given the other charge and relaxed. Each method relaxed both states at those spins, and followed each along the line through the minima, with closed shells kept unpolarised. Lower electronic states were searched for at both minima's structures, and not at the other points. The points take a looser SCF tolerance than the default, which moved a test's energy by under 0.2 meV. Where the carrier leaves its orbital on the defect, the difference of the two curves is extended as a straight line. Levels have Kumagai and Oba's correction (Phys. Rev. B 89, 195205), and count from that method's own band edges. The ions beyond the cell are added, as a second vibration that a point charge displaces, to the relaxation energies, Huang–Rhys factors, light, barriers and cross-sections. Cross-sections follow Alkauskas, Yan and Van de Walle (Phys. Rev. B 90, 075202), on each method's anharmonic curves. All take HSE06's electron–phonon coupling with the bands within 26 meV of the edge, uncorrected for the cell's charge, and a point charge's Sommerfeld factor at HSE06's harmonic mean mass. That analysis is by our own code. There is no spin–orbit coupling, dispersion term, vibrational entropy or narrowing of the gap by vibrations.", "lab_check": {"result": "This kind missed most of the marks that were set before it was compared with measurements. Only its levels passed. The figures are HSE06's, mostly for Si, Ge and GaN, and no gate oxide or silicon nitride was checked.", "levels": "Passed in HSE06 and DD-r²SCAN, and missed in the other two. 55 of 57 were found, and missed by 0.13 eV on average (10% of the gap), and by up to 0.67. DD-r²SCAN's missed by 0.13, HISS's by 0.18 and r²SCAN's by 0.28. Differences within a host missed by 0.14 eV, which is 90% of their mean size, though those over 0.2 eV had the right sign in 93% of pairs. The only three in oxides (Ga₂O₃ and ZnO) were all about 0.4 eV too shallow (34 to 71% of their depth). HSE06's gaps of GaN and AlN are 8% too narrow, and the other hybrids' 5 to 16% too wide. Oxides' gaps may be further off.", "relaxation_energies": "Missed. 20 were too large by 0.17 eV on average (53% of the measured mean), as an offset and not a factor, and the other hybrids' were larger still. In GaN about 0.07 eV of that comes from how the measured ones are defined. Changes within a host were good to 28%, and those over 0.1 eV had the right sign in 96% of pairs. Ten phonon energies were 37% too low, largely as they leave out the ions beyond the cell.", "light": "Missed. All 16 energies were too low, by 0.45 eV on average (17%; DD-r²SCAN's missed by 12% and HISS's by 11%) and by up to 1.3 in ZnO, though changes over 0.2 eV within a host all had the right sign. Ten widths in GaN were within 11% on average, but their order was unreliable.", "cross_sections": "Missed badly. 30 of 44 got a value. The 16 that release under three times their relaxation energy were off by a median factor of 10, and by up to 10⁵. The other 14 were off by a median factor of about 6,000, and by up to 10¹⁰ or more, nearly all too low, as were all 7 at attractive centres.", "barriers": "Missed. The cross-sections' own had a value for only 11, which missed by 0.02 eV on average, or as much as their size. Of the 16 classical barriers on the curves, 8 were under 0.1 eV, and the rest were 0.12 to 2.3 eV. So a high barrier or a small cross-section here doesn't show that the real capture is slow."}, "known_error": "A random sample, of 69 levels of 25 defects, was repeated in HSE06 in a cell about twice as large, at one k-point. In gaps over 2 eV the levels moved by 0.3% of the gap on average, the relaxation energies by 1.5% of their mean and the barriers by 5% of theirs. In narrower gaps those were 1.3%, 7% and 27%, the last mostly in a few cases. Cross-sections typically moved under twofold, but at worst by over 10⁵ (in Ge). By the later, fuller set of those repeats, about one in nine distances between the minima, and one in seven Huang–Rhys factors, moved by 10% or more. Searching 26 crossings in all coordinates changed their barriers by about 20% of their mean, and lowered 5 by over 0.1 eV. In a small cell, VASP's HSE06 repeated 172 sums of the two relaxation energies to 0.3% of their mean in the wider gaps, and to 0.5% in the narrower. In one more it ended in another electronic state, and was 55% higher. A barrier that rests on an extended curve is rough. Searching 61 defects again, with three times the random moves, found a lower state at 7 of their 183 stable charges (4%).", "definitions": "Q is the mass-weighted distance along the straight line from the higher charge's minimum (x = 0) to the lower's (x = 1). A charge's relaxation energy is its energy at the other's structure above its own minimum. Its phonon energy is from the cell's curvature along Q about that minimum, and its Huang–Rhys factor counts the phonons in its relaxation. A barrier on the curves is the least classical energy at which the two states meet, with the carrier at its band's edge. Tunnelling or a crossing off the line can make a real activation energy far lower, and a repulsive centre's field adds to it. Marcus's is (released − λ)²/4λ, for the mean relaxation energy λ, where the two are within twofold. A capture is inverted if it releases more than the final charge's relaxation energy. Light's energies are vertical ones, between the level and that band's edge. They're given where they lie in the gap and both charges keep the carrier on the defect, and don't show that it glows. A width is at half height, for a Gaussian. It takes one vibration along the line for all those in the cell, and so is narrower than they would give wherever soft and stiff ones both take part. A cross-section is for direct capture by many phonons alone, into one final structure, and is the coefficient over √(3kT/m), with the density-of-states mass. It leaves out capture through excited or hydrogen-like states, other vibrations, Auger capture and light, so a real one can be far larger. The carrier is taken to be in its band, though many oxides trap holes by themselves. A host's atom between the sites, with an empty site beside it, has sometimes just swung aside by about 1 Å, with its bonds whole. A small v is a vacancy.", "notes_with_values_in_HSE06_unless_they_name_another_method": ["Some of these results are doubtful; see the notes after them."], "band_gap_eV": {"HSE06": 5.59, "DD-r²SCAN": 6.65, "HISS": 6.62, "r²SCAN": 4.91}, "level_above_valence_band_eV": {"HSE06": 4.1, "DD-r²SCAN": 4.63, "HISS": 4.62, "r²SCAN": 3.57}, "distance_between_the_minima_u½Å": {"HSE06": 2.25, "DD-r²SCAN": 2.09, "HISS": 2.17, "r²SCAN": 2.03}, "longest_move_of_an_atom_Å": {"HSE06": 0.18, "DD-r²SCAN": 0.16, "HISS": 0.14, "r²SCAN": 0.22}, "part_of_each_relaxation_energy_from_ions_beyond_the_cell_eV": 0.2, "states": [{"charge": 2, "net_spin_μB": 0, "structure_in_HSE06": "One H lies between the sites, with 1 N at 1.03 Å. One Hf lies on a 4-fold site of Al, with 5 N at 2.00 to 2.87 Å. Those two atoms are 3.11 Å apart.", "relaxation_energy_eV": {"HSE06": 0.83, "DD-r²SCAN": 0.86, "HISS": 0.88, "r²SCAN": 0.82}, "phonon_energy_meV": {"HSE06": 33, "DD-r²SCAN": 37, "HISS": 36, "r²SCAN": 36}, "Huang_Rhys_factor": {"HSE06": 21.0, "DD-r²SCAN": 20.0, "HISS": 21.0, "r²SCAN": 19.0}}, {"charge": 1, "net_spin_μB": 1, "structure_in_HSE06": "One H lies between the sites, with 1 N at 1.03 Å. One Hf lies on a 4-fold site of Al, with 5 N at 2.03 to 2.71 Å. Those two atoms are 3.16 Å apart.", "relaxation_energy_eV": {"HSE06": 0.75, "DD-r²SCAN": 0.81, "HISS": 0.83, "r²SCAN": 0.75}, "phonon_energy_meV": {"HSE06": 32, "DD-r²SCAN": 35, "HISS": 34, "r²SCAN": 37}, "Huang_Rhys_factor": {"HSE06": 19.0, "DD-r²SCAN": 19.0, "HISS": 20.0, "r²SCAN": 17.0}}], "electron_capture": {"reaction": "Hf_Al–H_i(+2) + e⁻ → Hf_Al–H_i(+1)", "centre": "attractive", "energy_released_eV": {"HSE06": 1.49, "DD-r²SCAN": 2.02, "HISS": 2.0, "r²SCAN": 1.34}, "barrier_rests_on_an_extended_curve_in": "HSE06, DD-r²SCAN, HISS and r²SCAN", "barrier_on_the_curves_eV": {"HSE06": 0.24, "DD-r²SCAN": 0.55, "HISS": 0.5, "r²SCAN": 0.16}, "Marcus's_barrier_eV": {"HSE06": 0.15, "DD-r²SCAN": 0.42, "HISS": 0.39, "r²SCAN": 0.1}, "emitted_light_eV": {"HSE06": 0.74, "DD-r²SCAN": 1.21, "HISS": 1.18, "r²SCAN": 0.59}, "its_width_at_0_K_eV": {"HSE06": 0.44, "DD-r²SCAN": 0.48, "HISS": 0.48, "r²SCAN": 0.45}, "absorbed_light_that_frees_the_carrier_eV": {"HSE06": 2.32, "DD-r²SCAN": 2.88, "HISS": 2.88, "r²SCAN": 2.15}, "doubts_on_the_cross_section": "An attractive centre often captures much faster through its hydrogen-like states.", "direct_multiphonon_cross_section_at_300_K_cm²": {"HSE06": 2.4e-16, "DD-r²SCAN": 1.2e-18, "HISS": 2.4e-18, "r²SCAN": 8.5e-16}, "its_range_among_the_hybrids_in_decades": 2.3, "in_HSE06": {"coupling_eV_per_u½Å": 0.011, "coupling_taken_at": "Hf_Al–H_i(+1)", "Sommerfeld_factor_at_300_K": 22.0, "coefficient_at_300_K_cm³_per_s": 5.2e-09, "cross_section_cm²": {"150 K": 2.7e-16, "450 K": 3e-16}, "its_activation_energy_near_300_K_eV": 0.01}}, "hole_capture": {"reaction": "Hf_Al–H_i(+1) + h⁺ → Hf_Al–H_i(+2)", "centre": "repulsive", "energy_released_eV": {"HSE06": 4.1, "DD-r²SCAN": 4.63, "HISS": 4.62, "r²SCAN": 3.57}, "barrier_on_the_curves_eV": {"HSE06": "over 2.5", "DD-r²SCAN": "over 2.5", "HISS": "over 2.5", "r²SCAN": "over 2.5"}, "Marcus's_barrier_eV": {"HSE06": "over 2.5", "DD-r²SCAN": "over 2.5", "HISS": "over 2.5", "r²SCAN": 2.48}, "emitted_light_eV": {"HSE06": 3.27, "DD-r²SCAN": 3.76, "HISS": 3.74, "r²SCAN": 2.75}, "its_width_at_0_K_eV": {"HSE06": 0.49, "DD-r²SCAN": 0.5, "HISS": 0.5, "r²SCAN": 0.49}, "absorbed_light_that_frees_the_carrier_eV": {"HSE06": 4.86, "DD-r²SCAN": 5.44, "HISS": 5.44, "r²SCAN": 4.32}, "doubts_on_the_cross_section": "In HSE06 the capture releases over three times its relaxation energy, where one vibration gives far too little, and other routes usually take over.", "direct_multiphonon_cross_section_at_300_K_cm²": {"HSE06": "under 1e-24", "DD-r²SCAN": "under 1e-24", "HISS": "under 1e-24", "r²SCAN": "under 1e-24"}, "in_HSE06": {"coupling_eV_per_u½Å": 0.0048, "coupling_taken_at": "Hf_Al–H_i(+2)", "Sommerfeld_factor_at_300_K": 0.0011}}, "agreement_between_methods": {"the_level_lies": {"in the gap's upper half": "HSE06, DD-r²SCAN, HISS and r²SCAN"}, "the_lower_barrier_on_the_curves_is": {"the electron's": "HSE06, DD-r²SCAN, HISS and r²SCAN"}, "the_electron's_capture_is": {"inverted": "HSE06, DD-r²SCAN, HISS and r²SCAN"}, "the_hole's_capture_is": {"inverted": "HSE06, DD-r²SCAN, HISS and r²SCAN"}, "range_of_λ_among_the_hybrids_as_percent_of_its_mean": 7}, "atoms_in_HSE06": {"orbital_that_takes_the_carrier": "By Löwdin's projections at x = 0.5 and one k-point, which can make like atoms differ, it has 65% on Hf1 (mostly d), and 2% on the half of the atoms that is furthest from the defect.", "bonds_and_near_distances_that_change_most_Å_from_+2_to_+1": ["N7–Hf1 2.872 → 2.710", "N4–Hf1 2.038 → 2.187", "N1–Hf1 2.088 → 2.180", "N1–Al2 2.004 → 1.919", "Al1–N1 2.001 → 1.919", "Al4–N4 1.931 → 1.886"], "columns": "atom | place at x = 0, in Å from the defect's middle | move to x = 1, in Å | moments at x = 0 and 1, in μB | Bader charges likewise", "nearest_atoms": ["H1 | 1.30 0.75 -0.43 | 0.01 0.01 -0.18 | 0.00 0.02 | 0.41 0.35", "Hf1 | -1.30 -0.75 0.43 | -0.02 -0.02 -0.14 | 0.00 0.53 | 2.42 2.07", "N1 | 0.44 0.26 -0.14 | 0.09 0.06 0.04 | 0.00 0.06 | -2.04 -2.09", "N2 | -3.01 0.16 -0.06 | -0.05 0.06 0.00 | 0.00 0.02 | -2.25 -2.30", "N3 | -1.37 -2.69 -0.06 | 0.02 -0.08 0.00 | 0.00 0.01 | -2.25 -2.30", "N4 | -1.35 -0.78 2.47 | -0.02 -0.01 0.01 | 0.00 0.03 | -2.26 -2.35", "Al1 | 1.89 -0.89 0.63 | -0.02 0.04 0.02 | 0.00 0.02 | 2.48 2.48", "Al2 | 0.18 2.09 0.64 | 0.03 -0.04 0.01 | 0.00 0.02 | 2.48 2.48", "Al3 | 0.21 0.12 -2.17 | -0.01 -0.01 0.06 | 0.00 0.04 | 2.48 2.47", "N5 | 3.31 0.12 -0.03 | 0.03 0.00 0.01 | 0.00 0.00 | -2.47 -2.48", "N6 | 1.75 2.81 -0.03 | 0.01 0.03 0.01 | 0.00 0.00 | -2.47 -2.48", "N7 | -1.38 -0.80 -2.44 | -0.01 -0.01 0.02 | 0.00 0.02 | -2.47 -2.50", "Al4 | -2.95 0.13 3.08 | 0.02 -0.02 -0.01 | 0.00 0.01 | 2.48 2.48"]}, "curves_in_HSE06": {"columns": "x | Q in u½Å | the cell's energy in eV above its own minimum, of Hf_Al–H_i(+2) | of Hf_Al–H_i(+1). Brackets mark a point that the curve leaves out, as one charge's electrons are changing their state there or before it, and a dash one that wasn't obtained.", "points": ["-1.81 | -4.06 | 2.620 | –", "-1.36 | -3.06 | 1.419 | –", "-0.92 | -2.07 | 0.618 | –", "-0.46 | -1.04 | 0.150 | (1.067)", "0.00 | 0.00 | 0.000 | 0.553", "0.25 | 0.56 | 0.041 | 0.324", "0.50 | 1.12 | 0.162 | 0.149", "0.75 | 1.69 | 0.360 | 0.039", "1.00 | 2.25 | 0.634 | 0.000", "1.48 | 3.33 | 1.383 | 0.155", "1.93 | 4.35 | 2.371 | 0.617", "2.39 | 5.36 | 3.637 | 1.412", "2.85 | 6.41 | 5.255 | 2.605"]}, "repeats": {"HSE06_in_72_sites_at_one_k_point": {"level_above_valence_band_eV": 4.08, "distance_u½Å": 2.26, "relaxation_energies_eV": [0.83, 0.73], "barriers_eV": {"hole": "over 2.5"}, "sum_of_that_cell's_own_two_relaxation_energies_at_those_structures_eV": {"HSE06 in our DFT code": 1.038, "HSE06 in VASP 6.6.1, at 600 eV": 1.043, "the RPA on HSE06's orbitals, in our DFT code, for which one k-point is rough, above all in a narrow gap": 1.071}}, "HSE06_in_320_sites_at_one_k_point": {"level_above_valence_band_eV": 4.11, "distance_u½Å": 2.35, "relaxation_energies_eV": [0.84, 0.76], "barriers_eV": {"hole": "over 2.5"}, "cross_sections_at_300_K_cm²": {"electron": 3.1e-16, "hole": "under 1e-24"}}, "electron's_barrier_in_HSE06_by_a_search_in_all_coordinates_eV": "0.21, by extrapolation"}, "host_crystal": {"primitive_cell_Å": ["3.1071 0.0000 0.0000", "-1.5536 2.6908 0.0000", "0.0000 0.0000 4.9789"], "supercell_matrix": [[-4, 0, 0], [1, -2, 2], [2, 5, 0]], "nearest_image_Å": 12.4, "means_over_directions_in_r²SCAN": {"optical_permittivity": 4.24, "static_permittivity": 8.23, "mean_longitudinal_optical_phonon_meV": 113}, "masses_of_one_band_and_valley_in_HSE06": {"electron": {"density_of_states": 0.3, "harmonic_mean": 0.3}, "hole": {"density_of_states": 1.6, "harmonic_mean": 0.64}}}, "notes_on_the_results": {"notes_with_values_in_HSE06_unless_they_name_another_method": ["This Hf_Al–H_i(+1) lies 0.68 eV above the lowest that was found at that charge, and so is metastable. The level between the two charges' lowest states is at 3.43 eV from the valence band's edge.", "Hf_Al–H_i(+1) is never the lowest charge (a negative U), by at least 1.04 eV: +2 and 0 are equal at 2.38 eV from the valence band's edge.", "In the search for starts this pair at +2 lay above its separated parts at every Fermi level, so there it isn't bound, and would last only while they can't move."]}, "run_times": ["HSE06 relaxation and search for lower electronic states in our DFT code, 4 runs (161 atoms): 19 to 35 s each on one H100.", "HSE06 in our DFT code: both charges' relaxations, the points of both curves, and the searches for lower electronic states, 3 runs (73 to 321 atoms): 104 to 332 s each on one H100.", "HSE06 relaxation of the perfect supercell, and band edges in the primitive cell, in our DFT code, 3 runs (72 to 320 atoms): 11 to 24 s each on one H200.", "HSE06 electron–phonon couplings with the band edges in our DFT code, 2 runs (161 to 321 atoms): 109 to 271 s each on one H100.", "DD-r²SCAN in our DFT code: both charges' relaxations, the points of both curves, and the searches for lower electronic states (161 atoms): 222 s on one H100.", "DD-r²SCAN relaxation of the perfect supercell, and band edges in the primitive cell, in our DFT code (160 atoms): 17 s on one H200.", "HISS in our DFT code: both charges' relaxations, the points of both curves, and the searches for lower electronic states (161 atoms): 230 s on one H100.", "HISS relaxation of the perfect supercell, and band edges in the primitive cell, in our DFT code (160 atoms): 34 s on one H200.", "r²SCAN in our DFT code: both charges' relaxations, the points of both curves, and the searches for lower electronic states (161 atoms): 453 s on 32 vCPUs (AMD EPYC 9755).", "r²SCAN relaxation of the perfect supercell, and band edges in the primitive cell, in our DFT code (160 atoms): 12 s on one H200.", "HSE06 search for the two states' crossing in all coordinates, in our DFT code (161 atoms): 391 s on one H100.", "two points in the RPA on HSE06's orbitals in our DFT code, in the small cell, 2 runs (73 atoms): 81 to 144 s each on one H100."]}